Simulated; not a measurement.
{"formula": "TiNiRh4Zn2", "space_group": "P4/mmm", "property": "electric field gradients and quadrupole couplings", "method": {"name": "r²SCAN", "program": "our DFT code", "known_error": "In our tests on 74 crystals, none a known magnet or with a U, 83 quadrupole couplings lay typically 10% from the measured ones, but small ones can be far off, and in four salts with nearly degenerate d orbitals Fe's Mössbauer splittings were mostly 1.6 to 3 times too large."}, "notes": ["The gradients are for atoms at rest. Vzz is the tensor's principal value of largest size. A coupling is the size of eQVzz/h, for the isotope's tabulated quadrupole moment Q (Stone, IAEA, INDC(NDS)-0833, 2021). A site's number counts its element's sites in the structure's order.", "The gradient at Ni is less sure than the known error says. In our repeats of gradients over 0.3 × 10²¹ V/m² that passed our other checks, our DFT code's and VASP's sizes differed by over a quarter at 17 of 48 sites of Ni and 12 of 44 of Ir, against 4% of all others.", "The gradients are those of the magnetic state, whose order, uneven filling of the orbitals or slight distortion can give a site a gradient or an asymmetry that the structure's symmetry forbids. Where it makes a site's atoms differ, the largest is given. An NQR line leaves out the hyperfine field of that order, which would split it.", "The remaining notes are on the crystal's structure and ground state.", "r²SCAN can give a metal moments that are too large, or that the real one lacks, and can choose the wrong order."], "caution": "Some of these results are doubtful; see the notes after them.", "values": {"sites": {"Ti": {"Vzz_1e21_V_per_m2": -0.31, "asymmetry": 0.0, "isotope": "49Ti", "quadrupole_coupling_size_MHz": 1.85, "highest_NQR_line_MHz": 0.395}, "Ni": {"Vzz_1e21_V_per_m2": 1.24, "asymmetry": 0.0, "isotope": "61Ni", "quadrupole_coupling_size_MHz": 4.87, "highest_NQR_line_MHz": 2.44}, "Rh": {"Vzz_1e21_V_per_m2": -1.68, "asymmetry": 0.86}, "Zn1": {"Vzz_1e21_V_per_m2": -0.11, "asymmetry": 0.0, "Vzz_axis": "along c", "isotope": "67Zn", "quadrupole_coupling_size_MHz": 0.33, "highest_NQR_line_MHz": 0.099}, "Zn2": {"Vzz_1e21_V_per_m2": 0.21, "asymmetry": 0.0, "Vzz_axis": "along c", "isotope": "67Zn", "quadrupole_coupling_size_MHz": 0.62, "highest_NQR_line_MHz": 0.186}}}, "structure": {"cell": {"a": 4.229, "c": 5.969}, "sites": [["Ti", "1a", 0, 0, 0], ["Ni", "1d", 0.5, 0.5, 0.5], ["Rh", "4i", 0, 0.5, 0.2549], ["Zn", "1b", 0, 0, 0.5], ["Zn", "1c", 0.5, 0.5, 0]], "relaxed_in": "r²SCAN", "starting_structure": "a calculated one from the Open Quantum Materials Database"}, "ground_state": {"method": "r²SCAN", "program": "our DFT code", "energy_above_hull_meV_per_atom": 30, "magnetic_order": "ferromagnetic"}, "notes_on_the_results": {"notes": ["At Zn1, a coarser mesh of k-points changes the gradient by 22%.", "At Ti, Ni and Rh, a coarser mesh of k-points may change the gradient by up to a quarter, or by 0.04 × 10²¹ V/m² where it is small.", "Where the asymmetry is near 1, Vzz's sign and axis say little."]}, "run_times": {"this_property": ["Our DFT code, r²SCAN single point with electric field gradients, 2 runs (8 atoms, spin-polarised): 39 s (1,694 k-points) and 59 s (3,600 k-points) on 16 vCPUs."]}}